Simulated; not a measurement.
{"formula": "CaHfBr6", "space_group": "P-31m", "property": "spin–orbit splittings at the band edges", "method": {"name": "r²SCAN with spin–orbit coupling", "program": "dft", "known_error": "In our tests on 11 semiconductors with no atom heavier than tellurium, r²SCAN's split-off energies were typically 5% under the measured ones (in Carrier and Wei, arXiv:cond-mat/0403409), while its gaps are usually too narrow, and its spin splittings have had only one test against measurement (Sakano et al., arXiv:1205.3005)."}, "notes": ["The bands, and so the gap, were made self-consistent with spin–orbit coupling, with no atom moved.", "The crystal has an inversion, which with time reversal keeps every level twofold, so no band's spins are split.", "The remaining notes are on the crystal's structure and ground state.", "The gap of a halide in r²SCAN+rVV10 is typically 25 to 35% too narrow, by our tests."], "values": {"r²SCAN_gap_without_the_coupling_eV": 3.0, "r²SCAN_gap_with_the_coupling_eV": 2.92, "valence_top_at": "Γ", "conduction_bottom_at": "K", "valence_spin_splitting_meV": 0, "valence_spin_splitting_coefficient_α_eV_Å": 0, "conduction_spin_splitting_meV": 0, "conduction_spin_splitting_coefficient_α_eV_Å": 0}, "structure": {"cell": {"a": 6.662, "c": 7.069}, "sites": [["Ca", "1a", 0, 0, 0], ["Hf", "1b", 0, 0, 0.5], ["Br", "6k", 0.3165, 0, 0.2803]], "relaxed_in": "r²SCAN+rVV10", "starting_structure": "a calculated one, made by putting other elements into a structure from the Materials Project or the Crystallography Open Database and relaxing it with the learned potential PET-OMat"}, "ground_state": {"method": "r²SCAN+rVV10", "program": "dft", "energy_above_hull_meV_per_atom": 43, "magnetic_order": "none"}, "notes_on_the_results": {"notes": ["Without the coupling, neither edge is a threefold level that lies clear of the other bands, so no split-off energy is given."]}, "run_times": {"this_property": ["r²SCAN single point, 2 runs (8 atoms): 6 s (4×4×4 k-mesh) and 10 s (150 k-points) on 4 vCPUs (Intel Xeon).", "r²SCAN single point with band energies, 3 runs (8 atoms, 4×4×4 k-mesh): from 10 s (bands at 14 k-points) to 18 s (bands at 36 k-points) on 4 vCPUs (Intel Xeon), summing to 46 s.", "r²SCAN+SOC single point with band energies (8 atoms, 4×4×4 k-mesh, with a search for the band edges over many further k-points): 11 s on 16 vCPUs (Intel Xeon).", "Together these used 7.1 vCPU-minutes."]}}